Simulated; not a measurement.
{"formula": "Mn3Ga4", "space_group": "C2/m", "property": "magnetic moments under pressure", "method": {"name": "r²SCAN, from cells of slightly less and more volume with the shape and atoms relaxed, at 0 K", "program": "dft", "known_error": "In our tests of r²SCAN on three strongly magnetic metals, the net moment's fall with pressure was within 12% of the measured one in two of them, but three times too small in YFe₂, and in 29 crystals whose d ln m/d ln V was 1 or more, another meta-GGA found no magnetic order in half, and typically differed by a factor of two in the rest."}, "notes": ["r²SCAN can give V, Cr or Mn moments that are too large, or that the real metal lacks, and may then make it far too soft. In one test, on ten metals in which a third or more of the atoms were of those elements and had at least 1 μB, three bulk moduli were 24 to 43% below the measured ones, and the rest within 18%.", "The remaining notes are on the crystal's structure and ground state.", "r²SCAN can give a metal moments that are too large, or that the real one lacks, and can choose the wrong order.", "r²SCAN's large moments on Mn made several metals' volumes over 5% too large in our tests."], "caution": "The crystal's structure or ground state is in some doubt; see the notes after the results.", "values": {"log_moment_slope_with_log_volume": 0.87, "hydrostatic_bulk_modulus_GPa": 76.3}, "structure": {"cell": {"a": 8.048, "b": 3.969, "c": 7.489, "beta": 114.64}, "sites": [["Mn", "2a", 0, 0, 0], ["Mn", "4i", 0.2845, 0, 0.7534], ["Ga", "4i", 0.0847, 0, 0.3839], ["Ga", "4i", 0.364, 0, 0.1387]], "relaxed_in": "r²SCAN", "starting_structure": "a calculated one from the Alexandria database"}, "ground_state": {"method": "r²SCAN", "program": "dft", "energy_above_hull_meV_per_atom": 65, "magnetic_order": "antiferromagnetic", "kind_of_order_is_decided_in_this_method": false}, "notes_on_the_results": {"notes": ["With 2% less and more volume (steps of 0.02 in ln V), and the shape and atoms relaxed, in the same magnetic order, the pressure changes by +1.61 and −1.44 GPa, which is a bulk modulus of 76.3 GPa. Each 1% of volume changes a by 0.50%, b by 0.21% and c by 0.38%, and the angles too.", "The integral of the spin density's size, which is 1.65 μB per atom, changes by −1.73% when squeezed and by +1.74% when stretched, so d ln m/d ln V is 0.87.", "The remaining notes are on the crystal's structure and ground state.", "The crystal's relaxation began in space group R-3m with 7 atoms in the primitive cell, and didn't keep that symmetry.", "The magnetic order is undecided, since the lowest states are too close to rank with confidence.", "Against the structure on which the magnetic orders were first compared, the lowest one's relaxation strains the crystal by up to 8.5% and shifts atoms by up to 0.32 Å."]}, "run_times": {"this_property": ["r²SCAN relaxation in a fixed cell, 9 runs (14 atoms, 432 k-points, spin-polarised): from 29 s (2 steps) to 47 s (3 steps) on 16 vCPUs (AMD EPYC), summing to 5.8 min."]}}